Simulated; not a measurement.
{"formula": "WMoTeSe2S", "space_group": "P3m1", "property": "orbital make-up of the electronic states", "method": {"name": "r²SCAN+rVV10, with Löwdin's projections of the states", "program": "our DFT code", "known_error": "In our tests on 61 crystals, our DFT code and VASP agreed within 0.05 eV on a centre and 1 point on a share nine times in ten, but another choice of orbitals often changes a share by 10 to 60% of itself, and typically moves a centre by 0.1 eV, or by 0.3 for an early metal's d and 0.7 for a metal's p."}, "notes": ["Our DFT code projects the states on free atoms' orbitals, made orthogonal by Löwdin's method, and our own script averages over energy, so counts and shares are approximate.", "A shell's centre is the mean energy of the middle 80% of its filled states, over all its element's atoms, and its marks are the means around their 10% and 90% points. Its count includes its share of the bonds, so a formally empty shell has one too.", "Energies are from the Fermi level, and states are counted down to −17 eV. A shell may have gaps between its marks, so its centre is a mean and needn't be a level. Weight in a distant band can pull a mark far out, and the centre too.", "Densities of states are of both spins, and are converged to about 5%, except beside narrow peaks and in dips. Those at the Fermi level are averaged over about 0.1 eV, so beside a steep edge they take in its tail.", "The rest of the states lies in shells that aren't named, such as most elements' outer s, or in no orbital, as between the atoms. Most metals' empty p shells aren't projected on, so their neighbours' counts and shares take in part of that weight.", "These states are calculated without spin–orbit coupling, which would split Se 4p, Te 5p and W 5d."], "caution": "The crystal's structure or ground state is in some doubt; see the notes after the results.", "values": {"filled_shells": {"W 5d": {"electrons_per_atom": 5.1, "centre_eV": -2.98, "lower_mark_eV": -7.6, "upper_mark_eV": -0.7}, "Mo 4d": {"electrons_per_atom": 5.1, "centre_eV": -3.62, "lower_mark_eV": null, "upper_mark_eV": -1.3}, "Te 5s": {"electrons_per_atom": 1.8, "centre_eV": -11.45, "lower_mark_eV": -13.3, "upper_mark_eV": -5.6}, "Te 5p": {"electrons_per_atom": 4.1, "centre_eV": -3.46, "lower_mark_eV": -6.5, "upper_mark_eV": -0.8}, "Se 4p": {"electrons_per_atom": 4.2, "centre_eV": -3.89, "lower_mark_eV": -6.2, "upper_mark_eV": -1.8}, "S 3p": {"electrons_per_atom": 4.3, "centre_eV": -4.37, "lower_mark_eV": -6.4, "upper_mark_eV": -2.3}}, "states_at_the_fermi_level_per_eV_per_atom": 0.062, "mean_states_per_eV_per_atom_in_ranges_from_the_fermi_level": {"−1.5 to 0 eV": 0.41, "−0.3 to 0 eV": 0.14, "0 to 0.3 eV": 0.033, "0 to 1.5 eV": 0.37}, "shares_at_the_fermi_level_percent": {"Te 5p": 57, "Mo 4d": 25, "W 5d": 10, "S 3p": 3, "the rest": 5}, "states_at_the_fermi_level_per_eV_per_atom_of_its_element": {"W 5d": 0.039, "Mo 4d": 0.094, "Te 5s": 0.0, "Te 5p": 0.21, "Se 4p": 0.0, "S 3p": 0.011}}, "structure": {"cell": {"a": 3.324, "c": 26.468}, "sites": [["W", "1a", 0, 0, 0], ["W", "1b", "1/3", "2/3", 0.2622], ["Mo", "1a", 0, 0, 0.5145], ["Mo", "1b", "1/3", "2/3", 0.7528], ["Te", "1a", 0, 0, 0.1908], ["Te", "1a", 0, 0, 0.3337], ["Se", "1a", 0, 0, 0.6905], ["Se", "1a", 0, 0, 0.8152], ["Se", "1b", "1/3", "2/3", 0.0626], ["Se", "1b", "1/3", "2/3", 0.9374], ["S", "1b", "1/3", "2/3", 0.4575], ["S", "1b", "1/3", "2/3", 0.5716]], "relaxed_in": "r²SCAN+rVV10", "starting_structure": "a calculated one from the Alexandria database"}, "ground_state": {"method": "r²SCAN+rVV10", "program": "our DFT code", "energy_above_hull_meV_per_atom": 80, "magnetic_order": "none"}, "notes_on_the_results": {"notes": ["Part of Mo 4d lies far down, among the s bands, which pull its lower mark down to −8.4 eV, so that isn't given as a value.", "Within 1.5 eV of the Fermi level the density of states, per eV and atom and averaged over about 0.1 eV, is highest (0.92) at +1.30 eV. Within 1.5 eV of the Fermi level it is lowest (0.032) at +0.10 eV.", "The remaining notes are on the crystal's structure and ground state.", "The crystal's relaxation moved far from the starting structure.", "Another structure of this formula, one from the Materials Project in space group P3m1 too but with its atoms arranged differently, lies 34 meV per atom below the crystal.", "The ground state's bands, in r²SCAN+rVV10, touch or overlap only slightly, and that functional can close a real gap."]}, "run_times": {"this_property": ["Our DFT code, r²SCAN+rVV10 single point with density of states (12 atoms, 432 k-points, 1,587-point k-mesh for the density of states): 60 s on 16 vCPUs (AMD EPYC)."]}}